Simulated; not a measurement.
{"formula": "NiAu", "space_group": "P4/nmm", "property": "relaxed structure and formation energy", "method": {"name": "r²SCAN", "program": "our DFT code", "known_error": "On magnetic metals in our tests, it missed measured formation enthalpies by 0.08 eV per atom and volumes by 2% on average. Its competing phases and elements may have used any of our builds. Put on one zero, their energies agreed within 0.13 meV per atom in nine of ten, but about one magnetic run in fifty ended in another state."}, "notes": ["A learned potential took the relaxation's first steps, and DFT finished it. No distortion of lower symmetry was looked for, except any that an order of spins or orbitals brings, so the crystal may be unstable against one.", "The values with spin–orbit coupling rest on a further run, with no atom moved and the spins started along c. All the others leave it out. In our tests on six compounds, our DFT code and VASP differed by 0.01 eV per atom on average in the coupling's effect on the formation energy.", "The hull is built from a list of measured and predicted phases of these elements, in the same method. Most of those were relaxed by a learned potential and then loosely by DFT, which in a few left the potential's cell as it was.", "In our tests the cohesive energies of 22 transition metals missed by 0.4 eV per atom on average, and a compound carries its elements' errors in proportion.", "The states at the Fermi level are averaged over about 0.1 eV.", "The formation energy is relative to ferromagnetic fcc Ni and fcc Au.", "r²SCAN can give a metal moments that are too large, or that the real one lacks, and can choose the wrong order."], "caution": "Some of these results are doubtful; see the notes after them.", "structure": {"origin_choice": 2, "cell": {"a": 2.808, "c": 7.148}, "sites": [["Ni", "2c", 0.25, 0.25, 0.0933], ["Au", "2c", 0.25, 0.25, 0.6558]], "relaxed_in": "r²SCAN", "before_relaxation": {"source": "a calculated one from the Alexandria database", "space_group": "P4/nmm", "origin_choice": 2, "cell": {"a": 2.875, "c": 7.038}, "sites": [["Ni", "2c", 0.25, 0.25, 0.092], ["Au", "2c", 0.25, 0.25, 0.6561]]}}, "values": {"formation_energy_eV_per_atom": 0.087, "energy_above_hull_meV_per_atom": 87, "cohesive_energy_eV_per_atom": 3.95, "band_gap_eV": 0.0, "states_at_fermi_level_per_eV_per_atom": 0.67, "unenhanced_sommerfeld_coefficient_mJ_per_K2_per_mol_of_atoms": 1.58, "density_g_per_cm3": 15.06, "volume_Å3_per_atom": 14.09, "magnetic_order": "antiferromagnetic", "kind_of_order_is_decided_in_this_method": false, "net_moment_μB_per_formula_unit": 0.0, "formation_energy_with_spin_orbit_eV_per_atom": 0.076, "band_gap_with_spin_orbit_eV": 0.0, "states_at_fermi_level_with_spin_orbit_per_eV_per_atom": 0.66, "dimensions_of_bonding": 3, "is_polar": false, "nearest_neighbours_Å": {"Ni–Ni": 2.39, "Ni–Au": 2.68}, "neighbours": {"Ni": "8 Ni (4 at 2.39 and 4 at 2.81 Å) and 4 Au at 2.68 Å", "Au": "4 Ni at 2.68 Å and 8 Au (4 at 2.81 and 4 at 2.98 Å)"}, "lowest_mixture_of_other_formulas": [{"formula": "Au", "share_of_atoms": 0.5}, {"formula": "Ni", "share_of_atoms": 0.5}], "energy_above_that_mixture_meV_per_atom": 87}, "repeats": [{"of": "relaxation and ground state", "report": ["VASP relaxed NiAu again in r²SCAN, from our DFT code's structure but with its own starting spins, with VASP's own PAW files and energies of the elements. Our DFT code's values are in brackets.", "It has space group P4/nmm, with a = 2.816 Å (2.808 Å), c = 7.109 Å (7.148 Å), and no atom shifted by more than 0.001 Å within the cell.", "Formation energy: 0.092 eV per atom (0.087).", "Volume: 14.10 Å³ per atom (14.09).", "Gap: 0.00 eV (0.00).", "Net moment: 0.00 μB per formula unit (0.00).", "Largest site moment: 0.78 μB (0.78).", "Magnetism: undecided, since the lowest states are too close to rank with confidence. One has a net moment of 0.7 μB per formula unit, and the results here are for another, which is antiferromagnetic, with no net moment. Spins are parallel out to 5.63 Å, and opposed in half of the Ni–Ni pairs at 6.12 Å and in none at 6.30 Å. The spins form (001) layers 1.3 to 5.8 Å apart, two up and two down. The moments within atomic spheres, whose radii are about 0.4 of each atom's shortest bond and so grow with it, are Ni ±0.78 μB.", "This is the lowest state found from 12 collinear starts. On the structure relaxed from parallel spins, rougher runs with fewer k-points give the states these energies in meV per Ni, by the share of Ni–Ni pairs that are opposed: this order (none at 2.39 Å, all at 6.04 Å and all at 7.00 Å), −2.7; parallel, 0; 1/4 at 2.39 Å, 3/4 at 6.04 Å and all at 7.00 Å, +32; 1/4 at 2.39 Å, 1/4 at 6.04 Å and none at 7.00 Å, +42. With each relaxed and with the full k-points, this state lies 1.7 meV per Ni below parallel spins. The list leaves out further states, from +54 up."], "run_times": {"this_calculation": ["The learned potential PET-OMat, finite-difference Hessian to precondition DFT's relaxation, 3 runs: from 9 s (8 atoms) to 12 s (4 atoms) on 4 vCPUs (AMD EPYC), summing to 33 s."]}}], "notes_on_the_results": {"notes": ["Another structure of this formula, one built by analogy with a form of MnAu, in space group Pm-3m, lies 49 meV per atom above the crystal.", "The magnetic order is undecided, since the lowest states are too close to rank with confidence."]}, "run_times": {"relaxation_and_ground_state": ["The learned potential PET-OMat, first guess at the structure, which DFT may not use (4 atoms): 8 s on 4 vCPUs (AMD EPYC).", "Our DFT code, r²SCAN single point, 10 runs: from 4 s (4 atoms, 588 k-points, light settings) to 41 s (8 atoms, 720 k-points, spin-polarised) on 4 vCPUs, summing to 2.2 min.", "Our DFT code, r²SCAN single point, 4 runs (spin-polarised): from 9 s (8 atoms, 1,944 k-points) to 19 s (16 atoms, 256 k-points, light settings) on 16 vCPUs (AMD EPYC), summing to 55 s.", "Our DFT code, r²SCAN relaxation, 2 runs (spin-polarised): 11 s (4 atoms, 648 k-points, 7 steps) and 1.7 min (8 atoms, 384 k-points, 10 steps) on 4 vCPUs.", "Our DFT code, r²SCAN relaxation, 2 runs (spin-polarised): 13 s (8 atoms, 336 k-points, 5 steps) and 25 s (4 atoms, 3,888 k-points, 7 steps) on 16 vCPUs.", "Our DFT code, r²SCAN single point, 5 runs (spin-polarised, light settings): from 14 s (8 atoms, 324 k-points) to 83 s (4 atoms, 588 k-points) on 4 vCPUs, summing to 3.4 min.", "Our DFT code, r²SCAN single point (8 atoms, 400 k-points, spin-polarised, light settings): 10 s on 16 vCPUs (AMD EPYC).", "Our DFT code, r²SCAN relaxation (8 atoms, 720 k-points, spin-polarised, 7 steps): 3.5 min on 16 vCPUs (Intel Xeon).", "Our DFT code, r²SCAN single point with band energies (8 atoms, 1,944 k-points, bands at 198 k-points, spin-polarised): 13 s on 16 vCPUs (AMD EPYC).", "Our DFT code, r²SCAN single point with density of states (8 atoms, 162 k-points, 1,296-point k-mesh for the density of states, spin-polarised): 13 s on 4 vCPUs (AMD EPYC 9R45).", "Our DFT code, r²SCAN+SOC single point with density of states (8 atoms, 162 k-points, 1,296-point k-mesh for the density of states): 1.8 min on 16 vCPUs (AMD EPYC).", "Together these used 2.4 vCPU-hours."]}}